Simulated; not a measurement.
{"formula": "CuTaF6", "space_group": "C2/m", "property": "Bader charges", "method": {"name": "r²SCAN+rVV10, with Bader's analysis of the density", "program": "our DFT code", "known_error": "In our tests on over 100 crystals, our DFT code's and VASP's mean charges of an element differed by 0.01 e in the median, and by about 0.3 e at most, in perchlorates, where our DFT code's match a calculation with all the electrons."}, "notes": ["A Bader charge is not an oxidation state: in a salt it's usually smaller, and in an alloy it also counts how the atoms share the space.", "Our own script averages the atoms' charges, and gives any maximum of the density on a bond between two like atoms of a non-metal or metalloid to those atoms.", "The values leave out spin–orbit coupling.", "The remaining notes are on the crystal's structure and ground state.", "r²SCAN+rVV10 puts Cu's and Ag's filled d levels too high, so such a compound's gap is typically 1 to 2 eV too narrow, and can close.", "With spin–orbit coupling a gap in r²SCAN+rVV10 is usually too narrow, so it needn't be nearer the real one than the gap without."], "caution": "The crystal's structure or ground state is in some doubt; see the notes after the results.", "structure": {"cell": {"a": 5.385, "b": 8.102, "c": 4.938, "beta": 94.22}, "sites": [["Cu", "2a", 0, 0, 0], ["Ta", "2d", 0, 0.5, 0.5], ["F", "4i", 0.2083, 0, 0.7049], ["F", "8j", 0.1509, 0.338, 0.7366]], "relaxed_in": "r²SCAN+rVV10", "starting_structure": "a calculated one from the Alexandria database"}, "values": {"mean_charges_e": {"Cu": 0.9, "Ta": 3.26, "F": -0.69}, "mean_basin_volumes_Å3": {"Cu": 14.0, "Ta": 8.7, "F": 14.1}}, "ground_state": {"method": "r²SCAN+rVV10", "program": "our DFT code", "energy_above_hull_meV_per_atom": 91, "magnetic_order": "none"}, "notes_on_the_results": {"notes": ["The remaining notes are on the crystal's structure and ground state.", "Another structure of this formula, one built by analogy with a form of AgTaF₆, in space group P4_2/mcm, lies 11 meV per atom below the crystal."]}, "run_times": {"this_property": ["Our DFT code, r²SCAN+rVV10 single point with Bader charges (8 atoms, 360 k-points): 22 s on 4 vCPUs (AMD EPYC)."]}}